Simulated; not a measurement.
{"formula": "Y2S3", "space_group": "Pnma", "property": "lattice thermal conductivity", "of": {"temperature_K": 300}, "method": {"name": "the phonons' Boltzmann equation with three-phonon, four-phonon and isotope scattering, and wave-like tunnelling between branches, on forces from r²SCAN", "program": "The DFT code, phono3py 4.13 and FourPhonon 1.3, with our own scripts for the force constants", "known_error": "In our test of r²SCAN near 300 K on 44 crystals that are bonded in three dimensions, it lay typically 13% above single crystals' measured values and 50% above polycrystals', and one in ten was off by a factor of 2."}, "notes": ["The conductivity is a mean over directions, for the perfect lattice as it is at 0 K, whether or not that survives to this temperature.", "The force constants were fitted to the forces in 70 randomly displaced supercells, with Born charges found by perturbation theory with r²SCAN.", "The strongest bonds set the cubic forces' share, which says little of a loosely held atom.", "The carriers' medians are weighted by the heat that each mode carries, and that of the free path needn't be the product of the other two. These medians follow whichever modes still carry the heat, so more scattering can raise them.", "Branches are counted from the lowest at each wavevector.", "The phonons' mesh has 325 wavevectors, and a listed mode's share of the heat is that of all its equivalent wavevectors together. The modes nearest Γ also stand for the longer waves that the mesh misses, so their shares, and those of the lowest frequencies, depend on the mesh.", "Tunnelling between branches is in the conductivity, and is left out of the shares of the heat and of the medians.", "An element's sites are numbered in the order in which the structure lists them.", "Wavevectors q are in the reciprocal axes of the conventional cell.", "The remaining notes are on the crystal's structure and ground state.", "A real form can lie above another if it is made at high pressure or temperature. DFT can also misrank two forms, as r²SCAN puts rutile above anatase, and hcp Co above bcc."], "caution": "The crystal's structure or ground state is in some doubt; see the notes after the results.", "structure": {"cell": {"a": 10.638, "b": 3.872, "c": 10.512}, "sites": [["Y", "4c", 0.0099, 0.25, 0.1869], ["Y", "4c", 0.1916, 0.25, 0.5046], ["S", "4c", 0.1188, 0.25, 0.9445], ["S", "4c", 0.273, 0.25, 0.1949], ["S", "4c", 0.4535, 0.25, 0.8729]], "relaxed_in": "r²SCAN", "starting_structure": "a calculated one from the Materials Project"}, "values": {"conductivity_W_per_m_K": 3.7, "conductivity_by_axis_W_per_m_K": {"a": 3.0, "b": 4.8, "c": 3.2}, "isotopically_pure_conductivity_W_per_m_K": 3.7, "conductivity_in_100_nm_grains_W_per_m_K": 2.8, "conductivity_by_axis_within_one_100_nm_grain_W_per_m_K": {"a": 2.3, "b": 3.7, "c": 2.3}, "frequency_below_which_heat_is_carried_in_100_nm_grains_cm-1": {"50%": 81, "90%": 168}, "percent_of_heat_by_the_lowest_three_branches_in_100_nm_grains": 42, "lattice_thermal_diffusivity_mm2_per_s": 2.1, "isochoric_heat_capacity_MJ_per_m3_K": 1.76, "heat_carriers": {"median_free_path_nm": 21, "median_speed_km_per_s": 2.8, "median_lifetime_ps": 6.6, "percent_of_heat_capacity_that_carries_half_the_heat": 1.4}, "frequency_below_which_heat_is_carried_cm-1": {"50%": 65, "90%": 153}, "percent_of_heat_by_frequency_cm-1": {"0 to 40": 23, "40 to 60": 23, "60 to 80": 12, "80 to 100": 14, "100 to 120": 7, "120 to 140": 7, "140 to 160": 5, "160 to 180": 3, "180 to 200": 1, "over 200": 4}, "percent_of_heat_by_branch": {"1": 18, "2": 16, "3": 20, "4": 3, "5": 5, "6": 5, "7 to 60": 32}, "modes_that_carry_the_most_heat": [{"branch": 3, "at": "q = (0, 1/13, 0)", "equivalent_wavevectors": 2, "frequency_cm-1": 41, "speed_km_per_s": 6.1, "lifetime_ps": 36, "percent_of_heat": 4.4}, {"branch": 3, "at": "q = (0, 0, 1/5)", "equivalent_wavevectors": 2, "frequency_cm-1": 32, "speed_km_per_s": 5.0, "lifetime_ps": 40, "percent_of_heat": 3.1}, {"branch": 3, "at": "q = (1/5, 0, 0)", "equivalent_wavevectors": 2, "frequency_cm-1": 38, "speed_km_per_s": 5.9, "lifetime_ps": 22, "percent_of_heat": 2.4}, {"branch": 3, "at": "q = (1/5, 1/13, 0)", "equivalent_wavevectors": 4, "frequency_cm-1": 53, "speed_km_per_s": 5.6, "lifetime_ps": 13, "percent_of_heat": 2.3}, {"branch": 3, "at": "q = (0, 1/13, 1/5)", "equivalent_wavevectors": 4, "frequency_cm-1": 54, "speed_km_per_s": 5.7, "lifetime_ps": 12, "percent_of_heat": 2.1}, {"branch": 1, "at": "q = (0, 1/13, 1/5)", "equivalent_wavevectors": 4, "frequency_cm-1": 28, "speed_km_per_s": 3.0, "lifetime_ps": 40, "percent_of_heat": 2.0}, {"branch": 2, "at": "q = (1/5, 1/13, 1/5)", "equivalent_wavevectors": 8, "frequency_cm-1": 39, "speed_km_per_s": 3.4, "lifetime_ps": 17, "percent_of_heat": 1.9}, {"branch": 1, "at": "q = (1/5, 1/13, 1/5)", "equivalent_wavevectors": 8, "frequency_cm-1": 32, "speed_km_per_s": 2.9, "lifetime_ps": 18, "percent_of_heat": 1.5}], "heat_capacity_weighted_anharmonic_linewidth_percent_of_frequency": 1.6, "cubic_forces_at_classical_thermal_displacements_percent_of_harmonic": 15, "four_phonon_percent_of_heat_carrying_phonons_scattering": 5, "tunnelling_percent_of_conductivity": 7}, "ground_state": {"method": "r²SCAN", "program": "dft", "energy_above_hull_meV_per_atom": 17, "magnetic_order": "none"}, "notes_on_the_results": {"notes": ["The conductivity would be 5% higher without four-phonon scattering, and unchanged in the relaxation-time approximation.", "Our own correction for the longest sound waves, which phono3py's mesh samples poorly, gives 12% of the conductivity.", "The grains' walls are taken to scatter every phonon. The conductivity in grains includes 0.27 W/(m K) of tunnelling, which was calculated again with the walls' scattering added to the modes' widths. The values by axis within one grain include tunnelling.", "Tunnelling isn't calculated again for the mean values without four-phonon scattering and with one isotope of each element, but is held at 0.27 W/(m K).", "By the fitted force constants, the lowest optical mode at Γ is 61 cm⁻¹, with 81% of its kinetic energy on Y (62% on Y2 and 18% on Y1) and 19% on S (13% on S2); and the lowest mode of the waves that double the cell, at q = (1/2, 0, 0), is 47 cm⁻¹, with 69% of its kinetic energy on Y (35% on Y2 and 34% on Y1) and 31% on S (11% on S2 and 11% on S1). A mode can be low because its atoms are heavy, so these shares needn't show which atom is held most loosely.", "A separate calculation of its harmonic spectrum, by frozen waves, found no imaginary mode at its own wavevectors.", "The remaining notes are on the crystal's structure and ground state.", "The crystal lies 17 meV per atom above another structure of this formula, one built by analogy with a form of Tm₂S₃, in space group Ia-3.", "Another structure of this formula, a measured one (COD 4030479) in space group P2_1/m, lies 7 meV per atom below the crystal.", "At its size, the gap in r²SCAN is typically 20 to 40% too narrow, by our tests, and can be under half the real one."]}, "run_times": {"this_property": ["Drawing of randomly displaced supercells: 2 s on 4 vCPUs (AMD EPYC).", "r²SCAN single point, 74 runs: from 15 s (60 atoms, 2×2×2 k-mesh) to 1.8 min (100 atoms, 18 k-points) on 16 vCPUs (AMD EPYC), summing to 32 min.", "r²SCAN DFPT permittivity and Born charges with their ground state (20 atoms, 72 k-points, further k-points of its own for the field's response): 79 s on 16 vCPUs (AMD EPYC).", "phono3py and FourPhonon, phonon Boltzmann transport with three-phonon scattering and randomly sampled four-phonon processes, after a fit of force constants to given forces (20 atoms, 325 three-phonon q-points): 3.4 min on 16 vCPUs (AMD EPYC).", "Together these used 9.7 vCPU-hours."]}}